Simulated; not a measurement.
{"formula": "YPtSb", "space_group": "F-43m", "property": "formation and cohesive energy", "units": {"formation energy": "eV per atom", "cohesive energy": "eV per atom"}, "notes": ["The measured volume is a single paper's, mostly at room temperature, and other papers' can differ from it by 1 or 2%.", "These energies are for 0 K, without zero-point motion, and without spin–orbit coupling unless their method names it.", "The starting structure is a measured one from the Crystallography Open Database, with 3 atoms in the primitive cell.", "A method without structure_from relaxed the crystal itself. Its time sums all of its runs on this crystal, with any search of magnetic orders. A method with structure_from starts from that ground state, whose runs its time leaves out, and so does one with relaxed_again_from, which then relaxes the crystal by its own method. Runs on elements and free atoms, which many crystals share, are mostly left out too. Machines differ, so like runs' times can differ severalfold. K-points are counted before symmetry."], "calculated": {"the local density approximation": [{"method": "LDA", "program": "our DFT code", "notes": ["Its PAW files were made for PBE, and in tests two programs' LDA formation energies typically differed by 0.01 eV per atom, and by 0.02 in oxides."], "values": {"formation energy": -1.263}, "volume_above_measured_percent": -1.6, "vCPU_hours": 0.029, "longest_run": "Our DFT code, LDA relaxation (3 atoms, 7×7×7 k-mesh, 4 steps): 7 s on 4 vCPUs (Intel Xeon)"}], "GGAs": [{"method": "BLYP", "program": "our DFT code", "values": {"formation energy": -1.25}, "volume_above_measured_percent": 10.6, "vCPU_hours": 0.077, "longest_run": "Our DFT code, BLYP single point with band energies (3 atoms, 8×8×8 k-mesh, bands at 298 k-points): 13 s on 4 vCPUs (Intel Xeon)"}, {"method": "PBE", "program": "VASP 6.6.1", "values": {"formation energy": -1.216}, "volume_above_measured_percent": 4.9}, {"method": "PBE", "program": "our DFT code", "values": {"formation energy": -1.217}, "volume_above_measured_percent": 4.8, "vCPU_hours": 0.077, "longest_run": "Our DFT code, PBE single point with band energies (3 atoms, 9×9×9 k-mesh, bands at 108 k-points): 12 s on 4 vCPUs (Intel Xeon)"}, {"method": "PBEsol", "program": "our DFT code", "values": {"formation energy": -1.234}, "volume_above_measured_percent": 0.6, "vCPU_hours": 0.053, "longest_run": "Our DFT code, PBEsol relaxation (3 atoms, 7×7×7 k-mesh, 4 steps): 7 s on 4 vCPUs (Intel Xeon)"}, {"method": "PBEsol", "program": "VASP 6.6.1", "values": {"formation energy": -1.232}, "volume_above_measured_percent": 0.6}, {"method": "revPBE", "program": "our DFT code", "values": {"formation energy": -1.206}, "volume_above_measured_percent": 6.6, "vCPU_hours": 0.074, "longest_run": "Our DFT code, revPBE single point with band energies (3 atoms, 9×9×9 k-mesh, bands at 332 k-points): 13 s on 4 vCPUs (Intel Xeon)"}, {"method": "RPBE", "program": "our DFT code", "values": {"formation energy": -1.203}, "volume_above_measured_percent": 7.2, "vCPU_hours": 0.086, "longest_run": "Our DFT code, RPBE relaxation (3 atoms, 14×14×14 k-mesh, 2 steps): 16 s on 4 vCPUs (Intel Xeon)"}], "GGAs with dispersion forces": [{"method": "BEEF-vdW", "program": "VASP 6.6.1", "values": {"formation energy": -1.166}, "volume_above_measured_percent": 6.5, "notes_on_the_results": {"notes": ["Its formation energy is from hcp Y (space group P6_3/mmc), fcc Pt (space group Fm-3m, ferromagnetic in BEEF-vdW, unlike the real metal) and rhombohedral Sb (space group R-3m)."]}}, {"method": "optB86b-vdW", "program": "VASP 6.6.1", "values": {"formation energy": -1.213}, "volume_above_measured_percent": 2.8}, {"method": "PBE+D3", "program": "our DFT code", "values": {"formation energy": -1.208}, "volume_above_measured_percent": 1.1, "vCPU_hours": 0.047, "longest_run": "Our DFT code, PBE+D3 single point (3 atoms, 5×5×5 k-mesh, spin-polarised): 6 s on 4 vCPUs (Intel Xeon)"}, {"method": "rev-vdW-DF2", "program": "VASP 6.6.1", "values": {"formation energy": -1.211}, "volume_above_measured_percent": 3.1}, {"method": "revPBE+D3", "program": "our DFT code", "values": {"formation energy": -1.181}, "volume_above_measured_percent": -0.5, "vCPU_hours": 0.029, "longest_run": "Our DFT code, revPBE+D3 single point (3 atoms, 8×8×8 k-mesh): 7 s on 4 vCPUs (Intel Xeon)"}, {"method": "rVV10", "program": "VASP 6.6.1", "values": {"formation energy": -1.151}, "volume_above_measured_percent": 7.8}, {"method": "vdW-DF-cx", "program": "VASP 6.6.1", "values": {"formation energy": -1.212}, "volume_above_measured_percent": 1.3}, {"method": "vdW-DF2", "program": "VASP 6.6.1", "values": {"formation energy": -1.168}, "volume_above_measured_percent": 14.4}, {"method": "vdW-DF3-opt2", "program": "VASP 6.6.1", "values": {"formation energy": -1.212}, "volume_above_measured_percent": 2.7}], "meta-GGAs": [{"method": "LAK", "program": "VASP 6.6.1", "values": {"formation energy": -1.304}, "volume_above_measured_percent": 7.1, "notes_on_the_results": {"notes": ["Its formation energy is from hcp Y (space group P6_3/mmc, ferromagnetic in LAK, unlike the real metal), fcc Pt (space group Fm-3m, ferromagnetic in LAK, unlike the real metal) and rhombohedral Sb (space group R-3m)."]}}, {"method": "MS2", "program": "VASP 6.6.1", "values": {"formation energy": -1.233}, "volume_above_measured_percent": 1.5, "notes_on_the_results": {"notes": ["Its formation energy is from hcp Y (space group P6_3/mmc, ferromagnetic in MS2, unlike the real metal), fcc Pt (space group Fm-3m) and rhombohedral Sb (space group R-3m)."]}}, {"method": "revTPSS", "program": "VASP 6.6.1", "notes": ["In our tests this functional took one or more elements, which it isn't run on, to energies that seem too low by over 0.1 eV per atom. A compound could do the same."], "values": {"formation energy": -1.177}, "volume_above_measured_percent": 1.4}, {"method": "r²SCAN", "program": "our DFT code", "values": {"formation energy": -1.358, "cohesive energy": 5.47}, "volume_above_measured_percent": 3.2, "vCPU_hours": 0.026, "longest_run": "Our DFT code, r²SCAN single point (3 atoms, 5×5×5 k-mesh, spin-polarised): 4 s on 4 vCPUs (Intel Xeon)"}, {"method": "r²SCAN", "program": "VASP 6.6.1", "values": {"formation energy": -1.357, "cohesive energy": 5.46}, "volume_above_measured_percent": 3.2}, {"method": "r²SCAN", "program": "ABINIT 10.8.3", "values": {"formation energy": -1.369}, "volume_above_measured_percent": 3.2}, {"method": "r²SCAN+D3", "program": "our DFT code", "values": {"formation energy": -1.359}, "volume_above_measured_percent": 1.6, "vCPU_hours": 0.034, "longest_run": "Our DFT code, r²SCAN+D3 single point with band energies (3 atoms, 7×7×7 k-mesh, bands at 2 k-points): 8 s on 4 vCPUs (Intel Xeon)", "notes_on_the_results": {"notes": ["Its formation energy is from hcp Y (space group P6_3/mmc, ferromagnetic in r²SCAN+D3, unlike the real metal; the moments lower it by about 40 meV per atom), fcc Pt (space group Fm-3m) and rhombohedral Sb (space group R-3m)."]}}, {"method": "r²SCAN+D4", "program": "our DFT code", "values": {"formation energy": -1.355}, "volume_above_measured_percent": 2.3, "vCPU_hours": 0.038, "longest_run": "Our DFT code, r²SCAN+D4 single point with band energies (3 atoms, 7×7×7 k-mesh, bands at 72 k-points): 11 s on 4 vCPUs (Intel Xeon)", "notes_on_the_results": {"notes": ["Its formation energy is from hcp Y (space group P6_3/mmc, ferromagnetic in r²SCAN+D4, unlike the real metal; the moments lower it by about 40 meV per atom), fcc Pt (space group Fm-3m) and rhombohedral Sb (space group R-3m)."]}}, {"method": "r²SCAN+rVV10", "program": "our DFT code", "values": {"formation energy": -1.342, "cohesive energy": 5.76}, "volume_above_measured_percent": 2.0, "vCPU_hours": 0.041, "longest_run": "Our DFT code, r²SCAN+rVV10 relaxation (3 atoms, 7×7×7 k-mesh, 4 steps): 8 s on 4 vCPUs (Intel Xeon)", "notes_on_the_results": {"notes": ["Its formation energy is from hcp Y (space group P6_3/mmc, ferromagnetic in r²SCAN+rVV10, unlike the real metal; the moments lower it by about 40 meV per atom), fcc Pt (space group Fm-3m) and rhombohedral Sb (space group R-3m)."]}}, {"method": "SCAN", "program": "VASP 6.6.1", "values": {"formation energy": -1.469}, "volume_above_measured_percent": 1.1, "notes_on_the_results": {"notes": ["Its formation energy is from hcp Y (space group P6_3/mmc, ferromagnetic in SCAN, unlike the real metal), fcc Pt (space group Fm-3m, ferromagnetic in SCAN, unlike the real metal) and rhombohedral Sb (space group R-3m)."]}}, {"method": "r²SCAN+rVV10, corrected for spin–orbit coupling", "program": "our DFT code", "structure_from": "r²SCAN+rVV10", "spin_orbit_shift_from": {"formation energy": "r²SCAN+rVV10+SOC in our DFT code"}, "values": {"formation energy": -1.321}, "vCPU_hours": 0.018, "longest_run": "Our DFT code, r²SCAN+rVV10+SOC single point with band energies (3 atoms, 6×6×6 k-mesh, with a search for the band edges over many further k-points): 10 s on 4 vCPUs (Intel Xeon)", "notes_on_the_results": {"notes": ["Its formation energy is from hcp Y (space group P6_3/mmc, ferromagnetic in r²SCAN+rVV10, unlike the real metal; the moments lower it by about 40 meV per atom), fcc Pt (space group Fm-3m) and rhombohedral Sb (space group R-3m)."]}}, {"method": "r²SCAN, corrected for spin–orbit coupling", "program": "our DFT code", "structure_from": "r²SCAN", "spin_orbit_shift_from": {"formation energy": "r²SCAN+SOC in our DFT code"}, "values": {"formation energy": -1.337}, "vCPU_hours": 0.011, "longest_run": "Our DFT code, r²SCAN+SOC single point with band energies (3 atoms, 6×6×6 k-mesh, bands at 8 k-points): 5 s on 4 vCPUs (Intel Xeon)"}], "hybrid functionals": [{"method": "HSE06", "program": "our DFT code", "values": {"formation energy": -1.427}, "volume_above_measured_percent": 2.2, "vCPU_hours": 0.28, "longest_run": "Our DFT code, HSE06 relaxation (3 atoms, 5×5×5 k-mesh, 4 steps): 17 s on 16 vCPUs (Intel Xeon)", "notes_on_the_results": {"notes": ["Its formation energy is from hcp Y (space group P6_3/mmc, ferromagnetic in the lowest state that our search found in HSE06, unlike the real metal; the moments lower it by about 50 meV per atom), fcc Pt (space group Fm-3m, ferromagnetic in the lowest state that our search found in HSE06, unlike the real metal; the moments lower it by about 40 meV per atom) and rhombohedral Sb (space group R-3m)."]}}, {"method": "HSE06", "program": "VASP 6.6.1", "values": {"formation energy": -1.431}, "volume_above_measured_percent": 1.9, "notes_on_the_results": {"notes": ["Its formation energy is from hcp Y (space group P6_3/mmc, ferromagnetic in the lowest state that our search found in HSE06, unlike the real metal; the moments lower it by about 50 meV per atom), fcc Pt (space group Fm-3m, ferromagnetic in the lowest state that our search found in HSE06, unlike the real metal; the moments lower it by about 40 meV per atom) and rhombohedral Sb (space group R-3m)."]}}, {"method": "HSE06+D3", "program": "our DFT code", "values": {"formation energy": -1.449}, "volume_above_measured_percent": -2.6, "vCPU_hours": 0.29, "longest_run": "Our DFT code, HSE06+D3 single point (3 atoms, 5×5×5 k-mesh, spin-polarised): 19 s on 16 vCPUs (Intel Xeon)", "notes_on_the_results": {"notes": ["Its formation energy is from hcp Y (space group P6_3/mmc, antiferromagnetic in the lowest state that our search found in HSE06+D3, unlike the real metal), fcc Pt (space group Fm-3m, ferromagnetic in the lowest state that our search found in HSE06+D3, unlike the real metal; the moments lower it by about 40 meV per atom) and rhombohedral Sb (space group R-3m)."]}}, {"method": "HSEsol", "program": "our DFT code", "values": {"formation energy": -1.449}, "volume_above_measured_percent": -0.3, "vCPU_hours": 0.45, "longest_run": "Our DFT code, HSEsol relaxation (3 atoms, 5×5×5 k-mesh, 5 steps): 44 s on 16 vCPUs (AMD EPYC)", "notes_on_the_results": {"notes": ["Its formation energy is from hcp Y (space group P6_3/mmc, ferromagnetic in the lowest state that our search found in HSEsol, unlike the real metal), fcc Pt (space group Fm-3m, ferromagnetic in the lowest state that our search found in HSEsol, unlike the real metal) and rhombohedral Sb (space group R-3m)."]}}, {"method": "PBE0", "program": "our DFT code", "values": {"formation energy": -1.454}, "volume_above_measured_percent": 2.2, "vCPU_hours": 0.33, "longest_run": "Our DFT code, PBE0 single point (3 atoms, 5×5×5 k-mesh, spin-polarised): 24 s on 16 vCPUs (AMD EPYC)", "notes_on_the_results": {"notes": ["Its formation energy is from hcp Y (space group P6_3/mmc, ferromagnetic in the lowest state that our search found in PBE0, unlike the real metal), fcc Pt (space group Fm-3m, ferromagnetic in the lowest state that our search found in PBE0, unlike the real metal) and rhombohedral Sb (space group R-3m)."]}}, {"method": "r²SCANh", "program": "our DFT code", "values": {"formation energy": -1.439}, "volume_above_measured_percent": 2.4, "vCPU_hours": 0.37, "longest_run": "Our DFT code, r²SCANh single point (3 atoms, 5×5×5 k-mesh, spin-polarised): 33 s on 16 vCPUs (AMD EPYC)", "notes_on_the_results": {"notes": ["Its formation energy is from hcp Y (space group P6_3/mmc, ferromagnetic in the lowest state that our search found in r²SCANh, unlike the real metal; the moments lower it by about 75 meV per atom), fcc Pt (space group Fm-3m, ferromagnetic in the lowest state that our search found in r²SCANh, unlike the real metal) and rhombohedral Sb (space group R-3m)."]}}, {"method": "HSE06, corrected for spin–orbit coupling", "program": "our DFT code", "structure_from": "HSE06", "spin_orbit_shift_from": {"formation energy": "r²SCAN+SOC in our DFT code"}, "values": {"formation energy": -1.406}, "vCPU_hours": 0.22, "longest_run": "Our DFT code, HSE06+SOC single point (3 atoms, 6×6×6 k-mesh): 48 s on 16 vCPUs (Intel Xeon)", "notes_on_the_results": {"notes": ["Its formation energy is from hcp Y (space group P6_3/mmc, ferromagnetic in the lowest state that our search found in HSE06, unlike the real metal; the moments lower it by about 50 meV per atom), fcc Pt (space group Fm-3m, ferromagnetic in the lowest state that our search found in HSE06, unlike the real metal; the moments lower it by about 40 meV per atom) and rhombohedral Sb (space group R-3m)."]}}]}, "without_a_value": [{"methods": ["AM05 in VASP"], "why": "Our set-up doesn't run it."}, {"methods": ["optB88-vdW in VASP"], "why": "Our set-up doesn't run it."}, {"methods": ["r²SCAN-L in VASP"], "why": "Our set-up doesn't run it."}, {"methods": ["OFR2 in VASP"], "why": "Our set-up doesn't run it."}], "notes_on_the_results": {"notes_on_several_methods": [{"methods": ["r²SCAN", "r²SCAN, corrected for spin–orbit coupling"], "note": "Its formation energy is from hcp Y (space group P6_3/mmc, ferromagnetic in r²SCAN, unlike the real metal; the moments lower it by about 40 meV per atom), fcc Pt (space group Fm-3m) and rhombohedral Sb (space group R-3m)."}]}}